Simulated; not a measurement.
{"formula": "La5ON4", "space_group": "Immm", "property": "orbital make-up of the electronic states", "method": {"name": "r²SCAN, with Löwdin's projections of the states", "program": "our DFT code", "known_error": "In our tests on 61 crystals, our DFT code and VASP agreed within 0.05 eV on a centre and 1 point on a share nine times in ten, but another choice of orbitals often changes a share by 10 to 60% of itself, and typically moves a centre by 0.1 eV, or by 0.3 for an early metal's d and 0.7 for a metal's p."}, "notes": ["Our DFT code projects the states on free atoms' orbitals, made orthogonal by Löwdin's method, and our own script averages over energy, so counts and shares are approximate.", "A shell's centre is the mean energy of the middle 80% of its filled states, over all its element's atoms, and its marks are the means around their 10% and 90% points. Its count includes its share of the bonds, so a formally empty shell has one too.", "What a shell has below the lowest energy that is counted, as in the 2s bands of N, O and F, is left out, so its count can be short.", "Energies are from the Fermi level, and states are counted down to −12 eV. A shell may have gaps between its marks, so its centre is a mean and needn't be a level. Weight in a distant band can pull a mark far out, and the centre too.", "Densities of states are of both spins, and are converged to about 5%, except beside narrow peaks and in dips. Those at the Fermi level are averaged over about 0.1 eV, so beside a steep edge they take in its tail.", "The rest of the states lies in shells that aren't named, such as most elements' outer s, or in no orbital, as between the atoms. Most metals' empty p shells aren't projected on, so their neighbours' counts and shares take in part of that weight.", "The d shell of La is wide enough to take in part of the neighbours' states, so its weight in the filled states and at the Fermi level can be too high.", "The f shell of La is empty in the free atom, so its count is mixed in from other states, and its weight in the filled states and at the Fermi level depends much on the projection."], "structure": {"cell": {"a": 3.726, "b": 5.265, "c": 18.659}, "sites": [["La", "2a", 0, 0, 0], ["La", "4i", 0, 0, 0.1998], ["La", "4i", 0, 0, 0.3973], ["O", "2d", 0.5, 0, 0.5], ["N", "4j", 0.5, 0, 0.0979], ["N", "4j", 0.5, 0, 0.3045]], "relaxed_in": "r²SCAN", "starting_structure": "a calculated one from the Alexandria database"}, "values": {"filled_shells": {"La 5d": {"electrons_per_atom": 1.4, "centre_eV": -2.64, "lower_mark_eV": -4.3, "upper_mark_eV": -0.9}, "La 4f": {"electrons_per_atom": 0.2, "centre_eV": -2.37, "lower_mark_eV": -3.9, "upper_mark_eV": -1.3}, "O 2p": {"electrons_per_atom": 4.8, "centre_eV": -4.54, "lower_mark_eV": -5.0, "upper_mark_eV": -3.5}, "N 2p": {"electrons_per_atom": 4.0, "centre_eV": -2.45, "lower_mark_eV": -3.3, "upper_mark_eV": -1.7}}, "states_at_the_fermi_level_per_eV_per_atom": 0.18, "mean_states_per_eV_per_atom_in_ranges_from_the_fermi_level": {"−1.5 to 0 eV": 0.12, "−0.3 to 0 eV": 0.16, "0 to 0.3 eV": 0.21, "0 to 1.5 eV": 0.36}, "shares_at_the_fermi_level_percent": {"La 5d": 80, "La 4f": 9, "N 2p": 9, "O 2p": 1, "the rest": 1}, "states_at_the_fermi_level_per_eV_per_atom_of_its_element": {"La 5d": 0.29, "La 4f": 0.033, "O 2p": 0.017, "N 2p": 0.038}}, "ground_state": {"method": "r²SCAN", "program": "our DFT code", "energy_above_hull_meV_per_atom": 2, "magnetic_order": "none"}, "notes_on_the_results": {"notes": ["Within 1.5 eV of the Fermi level the density of states, per eV and atom and averaged over about 0.1 eV, is highest (0.57) at +1.35 eV. Within 1.5 eV of the Fermi level it is lowest (0.004) at −1.00 eV."]}, "run_times": {"this_property": ["Our DFT code, r²SCAN single point with density of states (10 atoms, 10×10×10 k-mesh, 18×18×18 k-mesh for the density of states): 56 s on 16 vCPUs (AMD EPYC)."]}}